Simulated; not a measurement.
{"formula": "Y2NiRhAl4", "space_group": "Amm2", "property": "plasma frequency and Fermi velocity", "method": {"name": "r²SCAN", "program": "The DFT code and BoltzTraP2 26.3.1", "known_error": "In our tests on 28 metals, its plasma frequencies missed the measured ones by 13% in the median and were mostly too high, most of all in the magnets Fe and FeSn, at 1.7 and 2.6 times the measured."}, "notes": ["BoltzTraP2 interpolated the bands from 264 irreducible k-points. The sums over the Fermi surface are at 300 K, without spin–orbit coupling. The plasma frequency is Drude's, unscreened. All electrons are taken to have one mean free path λ, which isn't calculated. Correlations that make electrons heavier are left out."], "values": {"plasma_frequency_eV": 3.76, "rms_fermi_velocity_1e5_m_per_s": 4.15, "resistivity_times_mean_free_path_1e-16_ohm_m2": 15.8, "lowest_plasma_frequency_eV": 2.96, "highest_plasma_frequency_eV": 4.58, "resistivity_times_mean_free_path_along_best_axis_1e-16_ohm_m2": 11.4, "resistivity_times_mean_free_path_along_worst_axis_1e-16_ohm_m2": 24.1}, "structure": {"cell": {"a": 6.993, "b": 4.093, "c": 10.234}, "sites": [["Y", "2a", 0, 0, 0], ["Y", "2b", 0.5, 0, 0.1218], ["Ni", "2a", 0, 0, 0.2754], ["Rh", "2b", 0.5, 0, 0.8463], ["Al", "4c", 0.1884, 0, 0.7186], ["Al", "4c", 0.298, 0, 0.3996]], "relaxed_in": "r²SCAN", "starting_structure": "a calculated one from the Open Quantum Materials Database"}, "ground_state": {"method": "r²SCAN", "program": "dft", "energy_above_hull_meV_per_atom": 7, "magnetic_order": "none"}, "notes_on_the_results": {"notes": ["The plasma frequency is 4.58 eV along b, 3.57 along c and 2.96 along a, with a root mean square of 3.76. On their own k-mesh, these sums have 0.58 states per eV and atom at the Fermi level.", "The resistivity times λ is 11.4 × 10⁻¹⁶ Ω m² along b, 16.5 along c and 24.1 along a, with a harmonic mean of 15.8."]}, "run_times": {"this_property": ["r²SCAN single point with band energies (8 atoms, 288 k-points, bands at 102 k-points): 23 s on 4 vCPUs (AMD EPYC).", "r²SCAN single point with band energies, 2 runs (8 atoms, 288 k-points): 8 s (bands at 264 k-points) and 12 s (bands at 320 k-points) on 16 vCPUs (AMD EPYC).", "BoltzTraP2, band interpolation and Boltzmann transport, 2 runs (8 atoms, 5 bands): 5 s (102 irreducible k-points) and 6 s (264 irreducible k-points) on 4 vCPUs (AMD EPYC).", "Together these used 7.6 vCPU-minutes."]}}